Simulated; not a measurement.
{"title": "Electromigration: the electrons' wind on Si as it jumps into a vacancy of RhSi", "method": "Plane-wave PAW DFT, at 570 eV with a Fermi–Dirac smearing of 0.1 eV and no spin–orbit coupling, in a cell of 128 sites at the cold lattice. r²SCAN relaxed this named jump's ends, from shaken starts, and its path, by a nudged elastic band of five images that also tried three routes to the side, and searched its start and top for lower electronic states. Other routes through the crystal weren't searched here. On a spline through that band, and with no further relaxation, 9 images gave self-consistent Hamiltonians on 4×4×4 k-points, which the program projected on s, p and d orbitals on 2×2×2. The highest energy is that of a parabola through the top three. The wind is from our own script, and not from that program. It sets each Hamiltonian into the infinite crystal, solves for the scattered waves at the Fermi level (broadened by 0.06 eV) to all orders, fills them as a current would with one relaxation time for all, and sums their work on the atom and its yielding neighbours. Between images it interpolates the Hamiltonians by a cubic, and takes more points of that wherever the force peaks. PBEsol, RPBE and LAK take the same path, scaled to each one's own volume of the crystal, and start from the same spin state. This is a jump in the bulk, whereas atoms in a thin line mostly move along its boundaries and faces. LAK's energies aren't given.", "our tests": "From cells of 64 sites to ones of 108 or 125, r²SCAN's K changed by 1 to 11% for the own atoms of Al, Cu and Mo, by 9 µΩ·cm (over half of a value near zero) for Rh's, and by 40% for Ni in NiAl. From about 100 sites to twice as many, it changed by 7% for that jump and by 4% for one of Al in CuAl2. Twice as many images changed it by 2% or less for Mn in Cu and Nb in Al3Nb, by 3 and 12 µΩ·cm (17% and nearly all, of values near zero) for Ir in IrAl and Rh in RhSi, and by 6 to 48% for Co in Cu, Rh, Ir, W and Co2Si, whose electronic state seems to switch on the way. A band of 11 images changed it by at most 5% in five crooked jumps, and twice the broadening raised Mo's by 11%. On unrelaxed jumps in PBEsol, a rough second route through the program's own linear response gave the force at the top within about 15% in Cu and Al and 35% in Mo. The single relaxation time is untested, and matters most where electrons and holes nearly cancel.", "lab check": "This method missed its lab check. Against 14 firmly measured effective charges times resistivities, nearly all in noble or simple metals, the main method had the wrong sign in 1 (sodium, whose cold cell distorted), and erred by a factor of 1.7 on average, with a wrong sign counted as tenfold. Against 14 less certain ones it had the wrong sign in 4, and the factor was 3.3. In transition metals its sign was wrong in 3 of 4. Most measurements include the direct force, and laboratories differ severalfold. We found none for Ru, Mo, Rh, Ir, W or a compound.", "host": {"formula": "RhSi", "structure": "MnP type", "space group": "Pnma (62)", "a, b and c in r²SCAN, Å": [5.545, 3.095, 6.372]}, "jump": {"sites": "from the Si site to another", "length, Å": 2.66, "in units of a, b and c": [-0.37, -0.5, 0.11], "its path, in r²SCAN": "With its copies this jump leads only along chains. By itself it then carries matter only that way, so K along the jump needn't be that of the drift."}, "result": {"about": "K is the current's work over the whole jump, divided by the jump's length, the charge e and the current density. It's negative where the atom is pushed along the electrons' flow, towards the anode, and K over the metal's resistivity is the wind's part of this jump's effective charge Z*. The field's direct force isn't in it. An element's measured Z* combines all the jumps that carry it through the crystal, and a solute's also has the flow of vacancies around it.", "the wind's coefficient K, in µΩ·cm, for a current along the jump": {"r²SCAN": -237, "PBEsol": -172, "RPBE": -237, "LAK": -337}, "K with the Fermi level 0.05 eV lower and higher, in r²SCAN": [-311, -181], "direction": "As calculated, with the current along the jump, the wind pushes it along the electrons' flow in each method, and their range is 67% of their mean. K's real sign may be the opposite, since this method often had the wrong sign against the few, uncertain measurements in transition metals. This record's doubts may reach the sign too.", "K for other currents, over the jump's length in their direction, in r²SCAN": {"along a": -457, "along b": 160}, "the size of its mean force at 10 MA/cm², in r²SCAN, eV/µm": 0.24, "the highest energy over the start, with no current, eV": {"r²SCAN": 1.19, "PBEsol": 1.18, "RPBE": 1.09}, "rates": {"about": "The common logarithm of (kT/h) exp(−E/kT), per second, for this jump once the vacancy is there, with the highest energy as E. The prefactor is assumed, so it may be a power of ten or two off. In our tests, larger cells changed such barriers by up to 7%, or by up to about 2.5 powers of ten at 105 °C.", "105 °C": {"r²SCAN": -3.0, "PBEsol": -2.8, "RPBE": -1.6}, "400 °C": {"r²SCAN": 4.2, "PBEsol": 4.3, "RPBE": 5.0}}}, "along the path, in r²SCAN": {"the atom's progress along the jump at each image, Å": [0.1, 0.37, 0.67, 0.99, 1.33, 1.64, 1.97, 2.28, 2.56], "energy at each image, eV": [0.0, 0.17, 0.54, 0.92, 1.18, 1.06, 0.59, 0.16, 0.0], "K in each stretch between images, µΩ·cm": [-110, -191, -263, -352, -347, -300, -260, -186], "its nearest atoms in r²SCAN, Å": {"at the start": ["1 Rh at 2.39", "1 Rh at 2.42", "2 Rh at 2.43", "1 Rh at 2.51", "1 Rh at 2.58", "1 Si at 2.61"], "at the top": ["1 Rh at 2.22", "1 Rh at 2.24", "1 Si at 2.43", "1 Rh at 2.64"]}, "the whole defect's resistivity, µΩ·cm per at.%": {"by our script, with Ziman's formula, along the jump": {"at the start": 403.0, "at the middle image": 304.0}, "at the start, as a mean over directions": {"by that formula": 295.0, "by the program's own solver, in r²SCAN": 277.0}}}, "doubts": ["Some of these results are doubtful; see the notes after them."], "series": ["The electrons' wind on the host atoms in conductors for wiring"], "structures, in r²SCAN": {"crystal": {"primitive vectors, Å": [[0.0, -3.0947, 0.0], [-5.545, 0.0, 0.0], [0.0, 0.0, -6.3721]], "atoms, Å": ["Si -1.7534 -2.3211 -0.3642", "Si -3.7915 -0.7737 -6.008", "Si -4.5259 -2.3211 -2.8219", "Si -1.0191 -0.7737 -3.5502", "Rh -2.7604 -2.3211 -4.4763", "Rh -2.7846 -0.7737 -1.8959", "Rh -5.5329 -2.3211 -5.0819", "Rh -0.0121 -0.7737 -1.2902"], "supercell, in primitive vectors": [[0, 0, -2], [0, -2, -1], [-4, 0, -1]]}, "the jump's two sites, Å": [[-1.7534, -2.3211, -0.3642], [-3.7915, -3.8684, 0.3642]], "the atom and its nearest at the start, from its first site": ["Si -0.035 -0.102 0.052", "Rh -0.992 -1.549 -1.598", "Rh -0.956 -0.032 2.289", "Rh 1.794 -0.015 1.651", "Rh -1.034 1.46 -1.521", "Rh 1.761 -1.549 -0.936", "Rh 1.732 1.514 -0.922", "Si -2.026 1.447 0.733", "Si -0.034 -2.996 0.052", "Si -0.013 3.055 -0.009", "Si 0.734 -1.548 3.193", "Si 0.713 1.518 3.173", "Si 0.731 -1.549 -3.206", "Si 0.735 1.542 -3.176", "Si -2.756 -0.026 -2.464", "Si 2.776 -0.008 -2.465", "Rh -0.956 -3.064 2.289", "Rh 1.794 -3.082 1.651", "Si 3.53 -1.548 0.716", "Si 3.509 1.539 0.726"], "the atom and its nearest at the top, from its first site": ["Si -0.934 -0.95 0.481", "Rh -1.014 0.106 2.431", "Rh -1.036 -1.568 -1.672", "Si 0.018 -3.13 -0.034", "Rh -0.975 -2.954 2.205", "Si -2.019 1.484 0.71", "Rh 1.75 -0.009 1.684", "Rh 1.725 -1.61 -0.96", "Rh -1.076 1.471 -1.538", "Si 0.728 -1.518 3.209", "Rh -3.805 -1.544 -0.954", "Rh -3.775 0.084 1.709", "Si -2.76 -0.02 -2.468", "Rh 1.783 -3.065 1.646", "Si -2.028 -4.556 0.738", "Rh -3.779 -3.163 1.691", "Rh 1.74 1.624 -0.965", "Rh -3.825 1.513 -0.91", "Si 0.737 1.554 3.206", "Si -2.757 -3.083 -2.461"]}, "notes_on_the_results": {"doubts": ["This crystal has few carriers, and our tests were in good metals, so K may be far off."]}, "run_times": ["r²SCAN relaxation of the perfect crystal (8 atoms): 25 s on 8 vCPUs (AMD EPYC).", "r²SCAN relaxations and nudged elastic band in the DFT code (127 atoms): 6,090 s on 16 vCPUs (AMD EPYC).", "r²SCAN single points along a jump, with their models in local orbitals, in the DFT code (127 atoms): 6,557 s on 32 vCPUs (Intel Xeon).", "PBEsol stresses of the perfect crystal, for its volume, in the DFT code (8 atoms): 35 s on 8 vCPUs (AMD EPYC).", "PBEsol single points along a jump, with their models in local orbitals, in the DFT code (127 atoms): 2,149 s on 32 vCPUs (AMD EPYC).", "RPBE stresses of the perfect crystal, for its volume, in the DFT code (8 atoms): 33 s on 8 vCPUs (AMD EPYC).", "RPBE single points along a jump, with their models in local orbitals, in the DFT code (127 atoms): 6,705 s on 32 vCPUs (Intel Xeon).", "LAK stresses of the perfect crystal, for its volume, in the DFT code (8 atoms): 53 s on 8 vCPUs (AMD EPYC).", "LAK single points along a jump, with their models in local orbitals, in the DFT code (127 atoms): 4,201 s on 32 vCPUs (Intel Xeon).", "r²SCAN residual resistivity in the DFT code (127 atoms): 649 s on 16 vCPUs (AMD EPYC)."]}